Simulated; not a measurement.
{"material": "Ag(111) on ZnTiO₃(0001) (ilmenite structure)", "family": "metal films on oxides and halides", "design": {"metal": "Ag(111)", "substrate": "ZnTiO3(0001)"}, "interface": "Ag(111) on ZnTiO₃(0001) (ilmenite structure)", "metal_structure": "fcc", "model": "A clean film on a clean face, at 0 K. It is strained to a common cell with at least six of its atoms to a layer, and never to a smaller one or a multiple of that, even where the two lattices match, so it usually meets the face at many different sites. The work of adhesion is the work to part them, or twice the metal's surface energy if that is less. The contact angle follows from it by the Young–Dupré equation.", "method": "r²SCAN+rVV10 with PAW at 450 eV, in the DFT code. The learned potential PET-MAD searched for the face's reconstruction and the film's placing, and DFT relaxed the lowest that it found, with the ceramic's lower half held and the film's outer layers rigid. There is no dipole correction. Each material's crystal and surface energy, and an insulator's band edges, were calculated once beforehand, and aren't among this design's timed runs.", "check_against_measurements": {"summary": "The work of adhesion was compared with published wetting, mostly read at second hand (Harding 1970, Ogino 1973, Li 1992, Gladkikh 2015, and others). Nearly all is of liquid drops, whose works were divided by 0.78, the median ratio of the liquids' measured tensions to the calculated surface energies. On 46 pairs, changes were 0.73 J/m² off, against 0.84 for predicting none, but changes of substrate alone were no better than predicting none, and Fe, Co and Ni on silica came out about 1 J/m² too low. So the least change is supported only for a change of metal. A single contact angle, fitted to all pairs, does better, at 0.60. Pairs that reacted in the laboratory were left out, though some are allowed here, such as Ti on MgO. The angle was not scored, and the height and the barrier are unchecked. Three pairs that were found later, on Y₂O₃ and BaTiO₃, were missed by 0.4 to 0.6 J/m², and leave those figures nearly as they are. Only 16 of the listed crystals were compared, so the rest are unchecked, as are films of Sb, Bi and compounds.", "properties": {"work of adhesion": {"bar": "missed, with an error in a change of 0.73 J/m² where at most 0.45 was allowed, and 73% of signs right where 80% were needed", "least_change_taken_as_resolved": "0.8 J/m²"}}, "failed": {"a work of adhesion's change between two substrates": "an error in a change of 0.68 J/m², against a bar of 0.45 and 0.60 for predicting no change"}}, "known_limit": "The work to part is the strained film's, while the metal's surface energy is the unstrained one. The contact angle, the cap on the work of adhesion and any interface energy therefore mix the two, and may be biased where the strain changes the film's area by over 5%, as it does in this cell. The size of that bias wasn't calculated.", "warnings": ["There is no Hubbard U, and no spin unless the metal is a magnet, so electrons that pass to the oxide's cations are poorly described."], "work_of_adhesion_J_per_m2": 0.95, "work_to_part_J_per_m2": 0.95, "work_to_part_before_sides_relax_J_per_m2": 1.16, "work_to_part_by_PET_MAD_J_per_m2": 0.52, "given_back_as_sides_relax_J_per_m2": {"film": 0.05, "ceramic": 0.16}, "contact_angle_degrees": 103, "metal_surface_energy_J_per_m2": 1.24, "ceramic_surface_energy_mean_of_both_faces_J_per_m2": 0.95, "first_layer_above_highest_ceramic_atom_angstrom": 2.15, "first_layer_to_nearest_ceramic_atom": {"Ag–Zn": {"least_angstrom": 2.57, "mean_angstrom": 2.89, "film_atoms": 13, "film_atoms_near_the_least": 7, "near_means_within_angstrom": 0.35}, "Ag–O": {"least_angstrom": 2.62, "mean_angstrom": 2.98, "film_atoms": 13, "film_atoms_near_the_least": 5, "near_means_within_angstrom": 0.35}, "Ag–Ti": {"least_angstrom": 3.67, "mean_angstrom": 4.04, "film_atoms": 13, "film_atoms_near_the_least": 7, "near_means_within_angstrom": 0.35}}, "in_the_top_angstrom_of_a_cell_of_the_bare_face": "1 Zn and 3 O", "area_angstrom2": 88.7, "film_principal_strains": [-0.0261, -0.0261], "angle_as_laid_between_film_shortest_in_plane_bond_and_face_shortest_repeat_degrees": 13.9, "k_mesh": [3, 3, 1], "electron_barrier_with_HSE06_edges_eV": 2.33, "ceramic_HSE06_gap_on_its_mesh_eV": 4.86, "barrier_range_over_the_middle_atoms_eV": 0.15, "barrier_definition": "The bulk's HSE06 conduction edge, lined up on the electrostatic potential at the slab's middle atoms, less the slab's r²SCAN+rVV10 Fermi level. The range is the span of those atoms' line-ups. That span is between single sites of a thin, relaxed slab, and isn't the mean's error. In 173 test designs the innermost atoms alone moved the mean by at most about 0.25 eV.", "bulk_HSE06_and_r2SCAN_edges_seconds_on_16_CPUs": 42, "crystals": ["ZnTiO₃ is indexed in R-3, with a = 5.060 Å, c = 13.821 Å, as DFT relaxed it. It started from the Materials Project's entry mp-14142, which PET-MAD relaxed first."], "structure_relaxed_by_PET_MAD": {"cell_angstrom": [[10.119, 0.0, 0.0], [-5.06, 8.764, 0.0], [0.0, 0.0, 28.134]], "elements": ["Zn", "Zn", "Zn", "Zn", "O", "O", "O", "O", "O", "O", "O", "O", "O", "O", "O", "O", "Ti", "Ti", "Ti", "Ti", "Ti", "Ti", "Ti", "Ti", "O", "O", "O", "O", "O", "O", "O", "O", "O", "O", "O", "O", "Zn", "Zn", "Zn", "Zn", "Zn", "Zn", "Zn", "Zn", "O", "O", "O", "O", "O", "O", "O", "O", "O", "O", "O", "O", "Ti", "Ti", "Ti", "Ti", "Ti", "Ti", "Ti", "Ti", "O", "O", "O", "O", "O", "O", "O", "O", "O", "O", "O", "O", "Zn", "Zn", "Zn", "Zn", "Ag", "Ag", "Ag", "Ag", "Ag", "Ag", "Ag", "Ag", "Ag", "Ag", "Ag", "Ag", "Ag", "Ag", "Ag", "Ag", "Ag", "Ag", "Ag", "Ag", "Ag", "Ag", "Ag", "Ag", "Ag", "Ag", "Ag", "Ag", "Ag", "Ag", "Ag", "Ag", "Ag", "Ag", "Ag", "Ag", "Ag", "Ag", "Ag", "Ag", "Ag", "Ag", "Ag", "Ag", "Ag", "Ag", "Ag", "Ag", "Ag", "Ag", "Ag", "Ag"], "positions_angstrom": [[0.001, 0.003, 5.5], [-2.529, 4.385, 5.5], [5.06, 0.003, 5.5], [2.53, 4.385, 5.5], [0.886, 1.63, 5.746], [-1.644, 6.012, 5.746], [5.946, 1.63, 5.746], [3.416, 6.012, 5.746], [0.681, 4.337, 5.747], [-1.849, 8.719, 5.747], [5.741, 4.337, 5.747], [3.211, 8.719, 5.747], [-1.561, 2.807, 5.749], [-4.091, 7.189, 5.749], [3.498, 2.807, 5.749], [0.969, 7.189, 5.749], [2.531, 1.464, 6.578], [0.001, 5.846, 6.578], [7.59, 1.464, 6.578], [5.06, 5.846, 6.578], [-0.0, 2.924, 7.065], [-2.53, 7.306, 7.065], [5.059, 2.924, 7.065], [2.53, 7.306, 7.065], [1.673, 2.784, 7.934], [-0.857, 7.166, 7.934], [6.732, 2.784, 7.934], [4.202, 7.166, 7.934], [4.108, 1.545, 7.933], [1.578, 5.926, 7.933], [9.168, 1.545, 7.933], [6.638, 5.926, 7.933], [1.817, 0.059, 7.935], [-0.713, 4.441, 7.935], [6.876, 0.059, 7.935], [4.347, 4.441, 7.935], [0.0, 0.0, 8.788], [-2.53, 4.382, 8.788], [5.06, 0.0, 8.788], [2.53, 4.382, 8.788], [2.528, 1.463, 9.513], [0.001, 5.844, 9.517], [7.588, 1.46, 9.515], [5.059, 5.845, 9.516], [-1.663, 3.053, 10.393], [-4.2, 7.445, 10.394], [3.392, 3.068, 10.384], [0.864, 7.451, 10.38], [0.714, 1.402, 10.403], [-1.821, 5.786, 10.384], [5.763, 1.41, 10.381], [3.242, 5.797, 10.394], [0.955, 4.29, 10.382], [-1.584, 8.677, 10.392], [6.016, 4.29, 10.381], [3.488, 8.679, 10.398], [0.004, 2.928, 11.274], [-2.526, 7.295, 11.27], [5.056, 2.924, 11.257], [2.519, 7.306, 11.275], [5.056, 8.757, 11.707], [7.589, 4.379, 11.708], [-0.002, 8.764, 11.705], [2.526, 4.389, 11.708], [-0.88, 4.235, 12.565], [-3.423, 8.584, 12.603], [4.17, 4.232, 12.575], [1.645, 8.628, 12.563], [1.582, 3.036, 12.572], [-0.95, 7.408, 12.562], [6.634, 3.032, 12.574], [4.095, 7.422, 12.6], [-0.669, 1.497, 12.607], [-3.233, 5.872, 12.562], [4.369, 1.502, 12.576], [1.82, 5.888, 12.563], [2.521, 1.448, 13.094], [-0.009, 5.842, 13.172], [7.601, 1.467, 13.121], [5.054, 5.844, 13.13], [10.192, 11.505, 15.174], [7.465, 10.854, 15.594], [4.732, 10.174, 15.277], [12.122, 9.469, 15.558], [8.273, 13.53, 15.339], [5.529, 12.861, 15.36], [12.9, 12.175, 15.373], [6.299, 15.548, 15.433], [3.578, 14.874, 15.467], [10.991, 14.212, 15.562], [9.404, 8.815, 15.326], [1.634, 16.918, 15.257], [9.025, 16.229, 15.296], [11.746, 11.079, 17.848], [9.055, 10.383, 17.847], [6.287, 9.705, 17.847], [13.711, 9.034, 17.838], [9.794, 13.064, 17.838], [7.077, 12.432, 17.874], [4.364, 11.724, 17.791], [7.878, 15.115, 17.807], [5.138, 14.428, 17.877], [2.424, 13.753, 17.889], [5.903, 17.114, 17.875], [3.173, 16.469, 17.809], [10.586, 15.797, 17.842], [13.311, 10.609, 20.281], [10.587, 9.935, 20.281], [7.863, 9.261, 20.281], [5.138, 8.587, 20.281], [11.365, 12.632, 20.281], [8.641, 11.958, 20.281], [5.917, 11.284, 20.281], [9.419, 14.654, 20.281], [6.695, 13.98, 20.281], [3.971, 13.306, 20.281], [7.473, 16.676, 20.281], [4.749, 16.002, 20.281], [2.025, 15.328, 20.281], [10.198, 11.508, 22.634], [7.473, 10.834, 22.634], [4.749, 10.16, 22.634], [12.144, 9.486, 22.634], [8.252, 13.53, 22.634], [5.527, 12.856, 22.634], [12.922, 12.182, 22.634], [6.306, 15.553, 22.634], [3.581, 14.879, 22.634], [10.976, 14.205, 22.634], [9.419, 8.812, 22.634], [1.635, 16.901, 22.634], [9.03, 16.227, 22.634]]}, "structure_relaxed_by_DFT": {"cell_angstrom": [[10.119, 0.0, 0.0], [-5.06, 8.764, 0.0], [0.0, 0.0, 28.134]], "elements": ["Zn", "Zn", "Zn", "Zn", "O", "O", "O", "O", "O", "O", "O", "O", "O", "O", "O", "O", "Ti", "Ti", "Ti", "Ti", "Ti", "Ti", "Ti", "Ti", "O", "O", "O", "O", "O", "O", "O", "O", "O", "O", "O", "O", "Zn", "Zn", "Zn", "Zn", "Zn", "Zn", "Zn", "Zn", "O", "O", "O", "O", "O", "O", "O", "O", "O", "O", "O", "O", "Ti", "Ti", "Ti", "Ti", "Ti", "Ti", "Ti", "Ti", "O", "O", "O", "O", "O", "O", "O", "O", "O", "O", "O", "O", "Zn", "Zn", "Zn", "Zn", "Ag", "Ag", "Ag", "Ag", "Ag", "Ag", "Ag", "Ag", "Ag", "Ag", "Ag", "Ag", "Ag", "Ag", "Ag", "Ag", "Ag", "Ag", "Ag", "Ag", "Ag", "Ag", "Ag", "Ag", "Ag", "Ag", "Ag", "Ag", "Ag", "Ag", "Ag", "Ag", "Ag", "Ag", "Ag", "Ag", "Ag", "Ag", "Ag", "Ag", "Ag", "Ag", "Ag", "Ag", "Ag", "Ag", "Ag", "Ag", "Ag", "Ag", "Ag", "Ag"], "positions_angstrom": [[0.001, 0.003, 5.5], [-2.529, 4.385, 5.5], [5.06, 0.003, 5.5], [2.53, 4.385, 5.5], [0.886, 1.63, 5.746], [-1.644, 6.012, 5.746], [5.946, 1.63, 5.746], [3.416, 6.012, 5.746], [0.681, 4.337, 5.747], [-1.849, 8.719, 5.747], [5.741, 4.337, 5.747], [3.211, 8.719, 5.747], [-1.561, 2.807, 5.749], [-4.091, 7.189, 5.749], [3.498, 2.807, 5.749], [0.969, 7.189, 5.749], [2.531, 1.464, 6.578], [0.001, 5.846, 6.578], [7.59, 1.464, 6.578], [5.06, 5.846, 6.578], [-0.0, 2.924, 7.065], [-2.53, 7.306, 7.065], [5.059, 2.924, 7.065], [2.53, 7.306, 7.065], [1.673, 2.784, 7.934], [-0.857, 7.166, 7.934], [6.732, 2.784, 7.934], [4.202, 7.166, 7.934], [4.108, 1.545, 7.933], [1.578, 5.926, 7.933], [9.168, 1.545, 7.933], [6.638, 5.926, 7.933], [1.817, 0.059, 7.935], [-0.713, 4.441, 7.935], [6.876, 0.059, 7.935], [4.347, 4.441, 7.935], [0.0, 0.0, 8.788], [-2.53, 4.382, 8.788], [5.06, 0.0, 8.788], [2.53, 4.382, 8.788], [2.528, 1.462, 9.517], [0.0, 5.844, 9.522], [7.588, 1.46, 9.521], [5.061, 5.847, 9.521], [-1.665, 3.059, 10.382], [-4.195, 7.453, 10.384], [3.393, 3.069, 10.375], [0.864, 7.459, 10.366], [0.712, 1.403, 10.392], [-1.825, 5.789, 10.371], [5.76, 1.412, 10.37], [3.239, 5.795, 10.378], [0.96, 4.288, 10.366], [-1.58, 8.681, 10.388], [6.019, 4.29, 10.37], [3.496, 8.677, 10.383], [0.003, 2.931, 11.268], [-2.522, 7.296, 11.272], [5.059, 2.926, 11.254], [2.52, 7.306, 11.267], [5.057, 8.761, 11.698], [7.592, 4.387, 11.701], [0.005, 8.764, 11.7], [2.524, 4.391, 11.697], [-0.88, 4.238, 12.55], [-3.424, 8.587, 12.599], [4.166, 4.232, 12.565], [1.653, 8.633, 12.543], [1.577, 3.039, 12.558], [-0.944, 7.41, 12.553], [6.629, 3.041, 12.565], [4.095, 7.425, 12.581], [-0.669, 1.5, 12.592], [-3.232, 5.88, 12.55], [4.381, 1.506, 12.574], [1.822, 5.892, 12.542], [2.53, 1.454, 13.061], [-0.002, 5.841, 13.184], [7.601, 1.48, 13.111], [5.049, 5.845, 13.115], [10.196, 11.497, 15.09], [7.466, 10.852, 15.547], [4.734, 10.169, 15.219], [12.123, 9.464, 15.516], [8.281, 13.527, 15.298], [5.535, 12.861, 15.32], [12.906, 12.165, 15.324], [6.303, 15.548, 15.392], [3.578, 14.871, 15.413], [10.999, 14.203, 15.513], [9.402, 8.817, 15.297], [1.635, 16.916, 15.185], [9.034, 16.224, 15.254], [11.742, 11.082, 17.771], [9.059, 10.379, 17.773], [6.281, 9.7, 17.767], [13.712, 9.028, 17.765], [9.79, 13.056, 17.763], [7.077, 12.429, 17.801], [4.364, 11.72, 17.725], [7.877, 15.111, 17.741], [5.137, 14.424, 17.79], [2.423, 13.749, 17.812], [5.901, 17.112, 17.805], [3.171, 16.466, 17.737], [10.589, 15.798, 17.761], [13.31, 10.611, 20.176], [10.586, 9.936, 20.176], [7.861, 9.262, 20.176], [5.137, 8.588, 20.176], [11.364, 12.633, 20.176], [8.64, 11.959, 20.176], [5.915, 11.285, 20.176], [9.418, 14.655, 20.176], [6.694, 13.981, 20.176], [3.969, 13.307, 20.176], [7.472, 16.678, 20.176], [4.748, 16.003, 20.176], [2.023, 15.329, 20.176], [10.196, 11.509, 22.529], [7.472, 10.835, 22.529], [4.748, 10.161, 22.529], [12.142, 9.487, 22.529], [8.25, 13.532, 22.529], [5.526, 12.858, 22.529], [12.921, 12.184, 22.529], [6.304, 15.554, 22.529], [3.58, 14.88, 22.529], [10.975, 14.206, 22.529], [9.418, 8.813, 22.529], [1.634, 16.902, 22.529], [9.029, 16.228, 22.529]]}, "notes_on_the_results": {"warnings": ["The ceramic's top, from which the height is taken, is at its highest Zn, and 0.40 Å above the bare face's. Of the atoms in its outer 1 Å, 4 of 4 Zn have risen by 0.28 to 0.40 Å. The rest have kept their heights within 0.1 Å."]}, "run_times": ["search of a film's placings with PET-MAD (132 atoms): 59 s on 16 vCPUs (AMD EPYC).", "r²SCAN+rVV10 relaxation of a slab, 5 runs (52 to 132 atoms): 75 to 408 s each on 16 vCPUs (AMD EPYC).", "r²SCAN+rVV10 levels of a slab (132 atoms): 134 s on 16 vCPUs (Intel Xeon)."]}